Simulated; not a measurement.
{"formula": "Ba3CaIr2O9", "space_group": "P-3m1", "property": "magnetic ground state among collinear orders", "method": {"name": "r²SCAN", "program": "The DFT code, and the DFT code for spin–orbit coupling, in r²SCAN's locally collinear form", "known_error": "On oxides and halides that come out as metals without a U in our tests, it told rightly whether a magnet has a net moment or is an antiferromagnet in 25 of 44, and gave moments to 32 of 38 that have no magnetic order. Its competing phases and elements may have used one too. Put on one zero, their energies agreed within 0.13 meV per atom in nine of ten, but about one magnetic run in fifty ended in another state."}, "notes": ["The moments are spins alone, and a site's is that within a sphere whose radius is about 0.4 of its atom's shortest bond. That holds only a third to three quarters of a 4d or 5d ion's spin.", "A label such as O1 counts that element's sites, in the structure's order.", "The values with spin–orbit coupling rest on a further run, with no atom moved and the spins started along c. All the others leave it out.", "Without a U, r²SCAN can turn an insulating oxide or halide with moments into a metal.", "The magnetic orders were compared without spin–orbit coupling, which is strong on Ir, and can change which is lowest.", "r²SCAN can give a metal moments that are too large, or that the real one lacks, and can choose the wrong order."], "caution": "Some of these results are doubtful; see the notes after them.", "values": {"magnetic_order": "antiferromagnetic", "kind_of_order_is_decided_in_this_method": false, "net_moment_μB_per_formula_unit": 0.0, "site_moments_μB": {"Ir": [0.8, -0.8], "O1": [0.23, -0.23], "O2": [0.12, -0.12]}, "with_spin_orbit": {"sizes_of_spin_moments_μB": {"Ir": 0.73, "O": {"from": 0.11, "to": 0.21}}}, "without_it_on_the_same_k_points": {"sizes_of_spin_moments_μB": {"Ir": 0.81, "O": {"from": 0.12, "to": 0.23}}}, "list_of_orders": [{"order": "parallel spins", "energy_meV_per_magnetic_atom": 0}, {"order": "the ground state's order (spins opposed in none of the Ir–Ir pairs at 4.06 Å and all at 5.94 Å)", "energy_meV_per_magnetic_atom": 4.0}, {"order": "spins opposed in 1/6 of the Ir–Ir pairs at 4.06 Å and 1/3 at 5.94 Å", "energy_meV_per_magnetic_atom": 26}, {"order": "spins opposed in 1/3 of the Ir–Ir pairs at 4.06 Å and 1/3 at 5.94 Å", "energy_meV_per_magnetic_atom": 71}, {"order": "spins opposed in all of the Ir–Ir pairs at 4.06 Å and none at 5.94 Å (0.6 μB on Ir)", "energy_meV_per_magnetic_atom": 161}]}, "structure": {"cell": {"a": 5.826, "c": 7.165}, "sites": [["Ba", "1a", 0, 0, 0], ["Ba", "2d", "1/3", "2/3", 0.3349], ["Ca", "1b", 0, 0, 0.5], ["Ir", "2d", "1/3", "2/3", 0.8416], ["O", "3e", 0.5, 0, 0], ["O", "6i", 0.1787, 0.8213, 0.6861]], "relaxed_in": "r²SCAN", "starting_structure": "a calculated one from the Materials Project"}, "ground_state": {"method": "r²SCAN", "program": "The DFT code, and the DFT code for spin–orbit coupling, in r²SCAN's locally collinear form", "energy_above_hull_meV_per_atom": 2}, "notes_on_the_results": {"notes": ["By their coarse meshes of k-points, the list's energies can be several meV off.", "The magnetic order is undecided, since the lowest states are too close to rank with confidence. One of them has a net moment of 4.0 μB per formula unit, and the values are for another. Spins are parallel out to 5.83 Å, and opposed in all of the Ir–Ir pairs at 5.94 Å and in none at 7.10 Å. The spins form (001) layers 2.3 to 4.9 Å apart, two up and two down. The pairs that O bridges at over 140° are Ir–O–Ir at 4.06 Å (180°), all parallel.", "This is the lowest state found from ten collinear starts. The list's distances and energies, per Ir, are from rougher runs with fewer k-points, on the structure relaxed from parallel spins. With the full k-points, and relaxed only where that promised a gain, this state lies 1.4 meV per Ir below parallel spins. Relaxing this order promised next to no gain, so its structure is the one to which the parallel start relaxed. The list leaves out further states, from +73 up.", "The Ir ions lie on a symmetry axis and, by a rough count from the net moment, may have their d level partly filled, and no run started from a Jahn–Teller distortion that alternates from ion to ion. So r²SCAN could have missed a gap that needs such a distortion, or an order of the orbitals or charges.", "Spin–orbit coupling takes the ground state's density of states at the Fermi level from 0.16 to 0.20 per eV per atom.", "By the formula's charges, its Ir has four 5d electrons, and in an octahedron spin–orbit coupling usually leaves such an ion with no moment (J = 0). So the real crystal may well have no moments on Ir, and no order of them. In our tests K₂OsBr₆ and Ba₂YIrO₆ kept their moments even with the coupling, though both are really non-magnetic (Warzanowski et al., doi:10.1103/PhysRevB.108.125120, 2023; and Hammerath et al., arXiv:1707.06027, 2017).", "With spin–orbit coupling, Ir's spin density can point many ways within each atom, and r²SCAN has no unique form for that. The run with it takes the locally collinear form, which follows the spin's direction at each point. The gap and Ir's spin can depend strongly on that choice, and on the code. The projected form, which is the DFT code's default and takes only the spin along one axis, tends to give narrower gaps, and the multicollinear form wider ones. None is known to be the most accurate.", "The integral of the spin density's size, whatever its direction, is 3.71 μB per formula unit with the coupling and 4.07 without it."]}}